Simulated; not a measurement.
{"material": "Sb on BeTe(001)", "family": "semiconductors under one contact", "design": {"semiconductor": "BeTe", "face": "(001)", "contact": "Sb"}, "name": "Sb on BeTe(001)", "semiconductor": "BeTe", "semiconductor_face": "(001)", "contact": "Sb", "contact_structure": "arsenic type", "contact_space_group": "R-3m", "spin": "none, so any magnetic order is left out", "terminating_element": null, "segregated_element": null, "method": "Periodic cells of alternating semiconductor and contact, each with two interfaces and its own orientation of the contact, which takes the strain. The learned potential PET-MAD chose each cell's endings and arrangement. Our DFT code then relaxed all but the semiconductor's middle in r²SCAN (PAW, 480 eV). A barrier joins r²SCAN's Fermi level to the bulk's HSE06 band edges through the electrostatic potential in that middle, with spin–orbit coupling in the valence edge. It and the interface energy are means of the cell's two interfaces. The interface energy is against the bulk semiconductor and the strained contact, whose strain energy is the learned potential's, at the chemical potentials given, which are in the middle of any range that is left free, and against the pure element for any added atoms. That with no reservoir has each cell at the potentials that favour it least, of those that the two crystals allow. A relaxation has settled once its forces are under 0.12 eV/Å and the next step promises under 0.03 eV, or once they are under 0.35 eV/Å and two steps have gained under 0.03 eV.", "check_against_measurements": {"summary": "The calculated electron barriers were compared with 84 published values, for cleanly laid metals and a few silicides on 16 semiconductors, and their difference between two semiconductors under one contact was 0.42 eV off (root mean square), or 0.38 eV without two partly finished cases. Diamond, SiC, GaN and ZnO were then set aside, as their barriers had been 0.6 to 1.2 eV off in separate checks of changing the contact, and on the other eleven it was 0.30 eV off, against 0.58 eV for predicting none, with barriers that were 0.16 eV too low on average, and nearly 0.4 eV on ZnS, ZnTe and CdTe. The difference between two contacts on one III–V crystal was worse than predicting none, and so was that between two nitrides or other such compounds on Si or Ge. On Ge, counting a later comparison, six of the seven contacts that were calculated under 0.35 eV measure 0.49 to 0.60. The ordered alloys, InAs, GaSb, AlSb, AlP, BP, BAs, BeTe, CdSe, the polar faces of CdS, compound contacts on any of these but Si and Ge, hole barriers, interface energies and the effect of changing the face are unchecked.", "properties": {"electron barrier": {"bar": "missed, with an error in a change of 0.42 eV, against a bar of 0.40 and 1.50 for predicting no change, once two partly finished cases are counted", "least_change_taken_as_resolved": "0.45 eV"}}, "failed": {"a barrier's change between two contacts on one III–V crystal": "an error in a change of 0.22 eV, against a bar of 0.40 and 0.17 for predicting no change", "a barrier's change between two nitrides or other such compounds on Si or Ge": "an error in a change of 0.36 eV, against a bar of 0.40 and 0.26 for predicting no change"}}, "notes": ["every interface is clean and at 0 K; the search lets the outer 3 to 4 Å of each crystal mix, which for a reactive metal can take up most or all of the contact, as that may be only 11 Å thick", "the search is short and can miss the lowest arrangement, and the barriers have no image lowering or band bending", "the k-mesh is shifted to leave out the zone's centre, so states at a band's very edge aren't sampled; a negative barrier means that the Fermi level lies in the band, and its size is rough", "VASP supplied the band edges' small steps from the k-mesh to the true extrema, and the spin–orbit shift"], "caution": "Some of these results are doubtful; see the notes after them.", "electron_barrier_eV": 1.96, "hole_barrier_eV": 0.45, "hse06_band_gap_eV": 2.41, "interface_energy_J_per_m2": 0.71, "interface_energy_with_no_reservoir_J_per_m2": 0.88, "values_are": "means over the cells", "cells_without_a_result": 0, "barrier_standard_error_eV": 0.14, "barrier_standard_error_is": "from these cells' scatter", "chemical_potentials_against_the_elements_eV": {"Be": -0.47, "Te": -0.47, "Sb": 0.0}, "cells": [{"contact_face": "(02-21)", "contact_strains_percent": [-0.2, -5.6], "area_angstrom2": 96.1, "formula": "Be48Sb40Te54", "electron_barrier_eV": 2.05, "hole_barrier_eV": 0.36, "interface_energy_J_per_m2": 0.52, "rough_electron_barriers_at_the_semiconductors_upper_and_lower_faces_from_the_field_in_its_middle_eV": [1.97, 2.13], "k_mesh": [4, 2, 1], "largest_force_eV_per_angstrom": 0.045, "relaxation_settled": true, "thickest_mixed_layer_angstrom": 0.0, "contact_atoms": 40, "contact_atoms_over_3.6_angstrom_from_the_semiconductors": 33, "structure_from_the_learned_potential": {"lattice_angstrom": [[-8.005, 0.0, 0.0], [-4.002, -12.007, 0.0], [-2.024, -1.38, 39.059]], "species": ["Sb", "Sb", "Sb", "Sb", "Sb", "Sb", "Sb", "Sb", "Sb", "Sb", "Te", "Te", "Te", "Te", "Te", "Te", "Be", "Be", "Be", "Be", "Be", "Be", "Te", "Te", "Te", "Te", "Te", "Te", "Be", "Be", "Be", "Be", "Be", "Be", "Te", "Te", "Te", "Te", "Te", "Te", "Be", "Be", "Be", "Be", "Be", "Be", "Te", "Te", "Te", "Te", "Te", "Te", "Be", "Be", "Be", "Be", "Be", "Be", "Te", "Te", "Te", "Te", "Te", "Te", "Be", "Be", "Be", "Be", "Be", "Be", "Te", "Te", "Te", "Te", "Te", "Te", "Be", "Be", "Be", "Be", "Be", "Be", "Te", "Te", "Te", "Te", "Te", "Te", "Be", "Be", "Be", "Be", "Be", "Be", "Te", "Te", "Te", "Te", "Te", "Te", "Be", "Be", "Be", "Be", "Be", "Be", "Te", "Te", "Te", "Te", "Te", "Te", "Sb", "Sb", "Sb", "Sb", "Sb", "Sb", "Sb", "Sb", "Sb", "Sb", "Sb", "Sb", "Sb", "Sb", "Sb", "Sb", "Sb", "Sb", "Sb", "Sb", "Sb", "Sb", "Sb", "Sb", "Sb", "Sb", "Sb", "Sb", "Sb", "Sb"], "cartesian_positions_angstrom": [[-11.785, -10.07, -15.951], [-6.395, -2.037, -15.995], [-5.097, -6.028, -15.983], [-8.215, -4.815, -14.947], [-6.964, -8.68, -14.847], [-1.563, -0.596, -14.679], [-2.608, -3.287, -14.518], [-9.38, -7.29, -14.09], [-8.067, -11.206, -13.963], [-4.766, -3.962, -12.717], [-7.97, -5.477, -11.43], [-3.954, -10.729, -11.433], [-7.923, -9.803, -11.347], [-3.974, -6.256, -11.352], [-7.998, -1.678, -11.302], [-4.042, -1.725, -11.201], [-9.907, -5.901, -10.014], [-9.98, -10.169, -10.02], [-6.052, -5.967, -9.99], [-5.923, -10.174, -9.996], [-1.975, -1.968, -9.842], [-6.044, -1.925, -9.792], [-10.002, -8.027, -8.649], [-5.984, -8.049, -8.61], [-2.011, -3.99, -8.483], [-5.99, -3.994, -8.481], [-2.031, -0.008, -8.396], [-9.981, -11.979, -8.37], [-8.003, -8.03, -7.173], [-3.986, -7.998, -7.16], [-8.002, -4.008, -7.084], [-4.002, -3.99, -7.066], [-0.007, 0.014, -7.026], [-4.001, 0.006, -6.979], [-8.005, -6.031, -5.692], [-8.003, -2.011, -5.644], [-3.999, -6.017, -5.681], [-4.001, -2.012, -5.621], [-8.004, -9.974, -5.647], [-4.003, -9.972, -5.66], [-6.004, -10.006, -4.245], [-6.004, -6.004, -4.245], [-10.006, -10.006, -4.245], [-2.001, -6.004, -4.245], [-2.001, -2.001, -4.245], [-6.004, -2.001, -4.245], [-6.004, -8.005, -2.83], [-6.004, -4.002, -2.83], [-10.006, -8.005, -2.83], [-2.001, -4.002, -2.83], [-2.001, 0.0, -2.83], [-6.004, 0.0, -2.83], [-4.002, -12.007, -1.415], [-4.002, -8.005, -1.415], [-8.005, -12.007, -1.415], [-8.005, -8.005, -1.415], [-8.005, -4.002, -1.415], [-4.002, -4.002, -1.415], [-4.002, -10.006, 0.0], [-4.002, -6.004, 0.0], [-8.005, -10.006, 0.0], [-8.005, -6.004, 0.0], [-8.005, -2.001, 0.0], [-4.002, -2.001, 0.0], [-6.004, -2.001, 1.415], [-10.006, -10.006, 1.415], [-2.001, -2.001, 1.415], [-6.004, -10.006, 1.415], [-6.004, -6.004, 1.415], [-2.001, -6.004, 1.415], [-6.004, 0.0, 2.83], [-10.006, -8.005, 2.83], [-2.001, 0.0, 2.83], [-6.004, -8.005, 2.83], [-6.004, -4.002, 2.83], [-2.001, -4.002, 2.83], [-4.002, -4.002, 4.245], [-8.005, -12.007, 4.245], [-8.005, -4.002, 4.245], [-4.002, -12.007, 4.245], [-4.002, -8.005, 4.245], [-8.005, -8.005, 4.245], [-3.993, -2.009, 5.657], [-7.999, -10.001, 5.659], [-8.019, -2.009, 5.647], [-4.012, -9.999, 5.651], [-4.0, -6.002, 5.67], [-8.005, -6.007, 5.67], [-6.014, -2.019, 7.033], [-10.015, -9.981, 7.052], [-6.001, -10.016, 7.089], [-6.002, -6.007, 7.09], [-2.001, -5.995, 7.099], [-1.998, -2.007, 7.098], [-6.039, -0.006, 8.404], [-2.005, -0.007, 8.502], [-6.003, -3.991, 8.501], [-10.012, -8.002, 8.514], [-5.995, -8.015, 8.518], [-1.977, -4.005, 8.528], [-8.061, -12.01, 9.826], [-7.992, -0.021, 9.894], [-3.97, -3.998, 9.919], [-8.002, -8.015, 9.935], [-4.001, -8.035, 9.962], [-8.008, -4.009, 9.981], [-4.258, -1.963, 11.262], [-8.313, -10.055, 11.243], [-4.171, -5.996, 11.341], [-3.825, -10.072, 11.359], [-7.784, -1.963, 11.373], [-7.732, -6.034, 11.373], [-6.118, -10.515, 12.927], [-2.071, -1.498, 12.959], [-1.954, -5.551, 12.993], [-2.826, -8.056, 14.628], [-5.504, -0.065, 14.776], [-4.302, -3.999, 14.76], [-5.281, -6.667, 15.327], [-3.914, -10.737, 15.57], [-6.681, -2.568, 15.549], [-1.796, -1.201, 16.543], [-8.514, -5.267, 16.328], [-7.138, -9.272, 16.503], [-8.203, -11.805, 17.332], [-9.539, -7.794, 17.205], [-2.859, -3.815, 17.236], [-11.307, -10.432, 18.38], [-4.672, -6.431, 18.156], [-5.986, -2.424, 18.352], [-0.357, -0.993, 19.197], [-5.752, -8.977, 19.032], [-7.12, -5.022, 18.87], [-7.209, -11.69, 20.611], [-8.528, -7.725, 20.56], [-1.915, -3.695, 20.622], [-4.278, -2.201, 21.527], [-9.617, -10.268, 21.4], [-2.953, -6.305, 21.284], [-7.462, -0.863, 22.216], [-4.737, -8.902, 22.37], [-6.106, -4.903, 22.08]]}, "structure_relaxed_in_r2scan": {"lattice_angstrom": [[-8.005, 0.0, 0.0], [-4.002, -12.007, 0.0], [-2.004, -1.374, 39.073]], "species": ["Sb", "Sb", "Sb", "Sb", "Sb", "Sb", "Sb", "Sb", "Sb", "Sb", "Te", "Te", "Te", "Te", "Te", "Te", "Be", "Be", "Be", "Be", "Be", "Be", "Te", "Te", "Te", "Te", "Te", "Te", "Be", "Be", "Be", "Be", "Be", "Be", "Te", "Te", "Te", "Te", "Te", "Te", "Be", "Be", "Be", "Be", "Be", "Be", "Te", "Te", "Te", "Te", "Te", "Te", "Be", "Be", "Be", "Be", "Be", "Be", "Te", "Te", "Te", "Te", "Te", "Te", "Be", "Be", "Be", "Be", "Be", "Be", "Te", "Te", "Te", "Te", "Te", "Te", "Be", "Be", "Be", "Be", "Be", "Be", "Te", "Te", "Te", "Te", "Te", "Te", "Be", "Be", "Be", "Be", "Be", "Be", "Te", "Te", "Te", "Te", "Te", "Te", "Be", "Be", "Be", "Be", "Be", "Be", "Te", "Te", "Te", "Te", "Te", "Te", "Sb", "Sb", "Sb", "Sb", "Sb", "Sb", "Sb", "Sb", "Sb", "Sb", "Sb", "Sb", "Sb", "Sb", "Sb", "Sb", "Sb", "Sb", "Sb", "Sb", "Sb", "Sb", "Sb", "Sb", "Sb", "Sb", "Sb", "Sb", "Sb", "Sb"], "cartesian_positions_angstrom": [[-11.727, -10.073, -15.977], [-6.358, -2.01, -15.99], [-5.056, -6.034, -16.01], [-8.234, -4.826, -14.919], [-6.963, -8.69, -14.81], [-1.607, -0.575, -14.653], [-2.608, -3.278, -14.532], [-9.394, -7.304, -14.131], [-8.096, -11.2, -13.982], [-4.771, -3.951, -12.738], [-7.959, -5.52, -11.404], [-3.97, -10.707, -11.408], [-7.943, -9.822, -11.336], [-3.98, -6.23, -11.346], [-7.998, -1.664, -11.289], [-4.046, -1.728, -11.202], [-9.916, -5.902, -10.0], [-9.99, -10.157, -9.991], [-6.041, -5.979, -9.966], [-5.939, -10.162, -9.974], [-1.977, -1.972, -9.84], [-6.04, -1.932, -9.784], [-10.009, -8.022, -8.634], [-5.982, -8.047, -8.592], [-2.006, -3.987, -8.483], [-5.994, -3.996, -8.479], [-2.034, -0.011, -8.404], [-9.984, -11.987, -8.376], [-8.003, -8.03, -7.164], [-3.988, -8.001, -7.146], [-8.001, -4.009, -7.079], [-4.002, -3.988, -7.064], [-0.008, 0.005, -7.025], [-4.001, 0.002, -6.987], [-8.005, -6.029, -5.694], [-8.004, -2.012, -5.647], [-3.998, -6.014, -5.684], [-4.001, -2.011, -5.627], [-8.005, -9.978, -5.654], [-4.004, -9.981, -5.665], [-6.004, -10.006, -4.245], [-6.004, -6.004, -4.245], [-10.006, -10.006, -4.245], [-2.001, -6.004, -4.245], [-2.001, -2.001, -4.245], [-6.004, -2.001, -4.245], [-6.004, -8.005, -2.83], [-6.004, -4.002, -2.83], [-10.006, -8.005, -2.83], [-2.001, -4.002, -2.83], [-2.001, 0.0, -2.83], [-6.004, 0.0, -2.83], [-4.002, -12.007, -1.415], [-4.002, -8.005, -1.415], [-8.005, -12.007, -1.415], [-8.005, -8.005, -1.415], [-8.005, -4.002, -1.415], [-4.002, -4.002, -1.415], [-4.002, -10.006, 0.0], [-4.002, -6.004, 0.0], [-8.005, -10.006, 0.0], [-8.005, -6.004, 0.0], [-8.005, -2.001, 0.0], [-4.002, -2.001, 0.0], [-6.004, -2.001, 1.415], [-10.006, -10.006, 1.415], [-2.001, -2.001, 1.415], [-6.004, -10.006, 1.415], [-6.004, -6.004, 1.415], [-2.001, -6.004, 1.415], [-6.004, 0.0, 2.83], [-10.006, -8.005, 2.83], [-2.001, 0.0, 2.83], [-6.004, -8.005, 2.83], [-6.004, -4.002, 2.83], [-2.001, -4.002, 2.83], [-4.002, -4.002, 4.245], [-8.005, -12.007, 4.245], [-8.005, -4.002, 4.245], [-4.002, -12.007, 4.245], [-4.002, -8.005, 4.245], [-8.005, -8.005, 4.245], [-3.995, -2.01, 5.656], [-7.998, -9.998, 5.66], [-8.015, -2.01, 5.649], [-4.008, -9.996, 5.654], [-3.999, -6.003, 5.674], [-8.005, -6.007, 5.673], [-6.01, -2.016, 7.037], [-10.009, -9.98, 7.053], [-5.999, -10.008, 7.084], [-6.002, -6.013, 7.09], [-2.0, -5.997, 7.101], [-1.998, -2.01, 7.086], [-6.028, -0.001, 8.4], [-2.006, -0.005, 8.482], [-6.002, -3.99, 8.491], [-10.008, -8.011, 8.522], [-5.992, -8.007, 8.524], [-1.982, -4.002, 8.524], [-8.049, -12.0, 9.812], [-7.994, -0.016, 9.854], [-3.983, -4.01, 9.909], [-7.998, -8.012, 9.935], [-3.995, -8.019, 9.963], [-7.996, -4.022, 9.954], [-4.262, -1.954, 11.248], [-8.287, -10.057, 11.26], [-4.171, -5.988, 11.354], [-3.827, -10.085, 11.339], [-7.776, -1.959, 11.332], [-7.736, -6.027, 11.374], [-6.095, -10.546, 12.935], [-2.056, -1.566, 12.914], [-1.938, -5.413, 12.965], [-2.809, -8.024, 14.59], [-5.554, -0.077, 14.802], [-4.334, -4.005, 14.828], [-5.272, -6.676, 15.336], [-3.906, -10.671, 15.598], [-6.704, -2.581, 15.565], [-1.811, -1.205, 16.54], [-8.574, -5.251, 16.383], [-7.163, -9.285, 16.463], [-8.194, -11.8, 17.342], [-9.555, -7.809, 17.17], [-2.871, -3.767, 17.318], [-11.323, -10.42, 18.412], [-4.703, -6.447, 18.167], [-6.017, -2.432, 18.373], [-0.408, -1.001, 19.163], [-5.773, -8.995, 18.999], [-7.129, -5.032, 18.891], [-7.21, -11.711, 20.644], [-8.522, -7.738, 20.597], [-1.903, -3.692, 20.664], [-4.26, -2.208, 21.551], [-9.594, -10.278, 21.45], [-2.928, -6.31, 21.316], [-7.418, -0.863, 22.167], [-4.692, -8.906, 22.314], [-6.094, -4.889, 22.07]]}}, {"contact_face": "(01-12)", "contact_strains_percent": [3.1, -2.9], "area_angstrom2": 80.1, "formula": "Be40Sb40Te45", "electron_barrier_eV": 1.72, "hole_barrier_eV": 0.68, "interface_energy_J_per_m2": 0.72, "k_mesh": [4, 4, 1], "largest_force_eV_per_angstrom": 0.054, "relaxation_settled": true, "thickest_mixed_layer_angstrom": 0.0, "contact_atoms": 40, "contact_atoms_over_3.6_angstrom_from_the_semiconductors": 38, "structure_from_the_learned_potential": {"lattice_angstrom": [[4.002, 8.005, 0.0], [-8.005, 4.002, 0.0], [-1.906, -0.949, 41.629]], "species": ["Sb", "Sb", "Sb", "Sb", "Sb", "Sb", "Sb", "Sb", "Te", "Te", "Te", "Te", "Te", "Be", "Be", "Be", "Be", "Be", "Te", "Te", "Te", "Te", "Te", "Be", "Be", "Be", "Be", "Be", "Te", "Te", "Te", "Te", "Te", "Be", "Be", "Be", "Be", "Be", "Te", "Te", "Te", "Te", "Te", "Be", "Be", "Be", "Be", "Be", "Te", "Te", "Te", "Te", "Te", "Be", "Be", "Be", "Be", "Be", "Te", "Te", "Te", "Te", "Te", "Be", "Be", "Be", "Be", "Be", "Te", "Te", "Te", "Te", "Te", "Be", "Be", "Be", "Be", "Be", "Te", "Te", "Te", "Te", "Te", "Be", "Be", "Be", "Be", "Be", "Te", "Te", "Te", "Te", "Te", "Sb", "Sb", "Sb", "Sb", "Sb", "Sb", "Sb", "Sb", "Sb", "Sb", "Sb", "Sb", "Sb", "Sb", "Sb", "Sb", "Sb", "Sb", "Sb", "Sb", "Sb", "Sb", "Sb", "Sb", "Sb", "Sb", "Sb", "Sb", "Sb", "Sb", "Sb", "Sb"], "cartesian_positions_angstrom": [[-6.597, 4.904, -14.703], [-2.573, 2.954, -14.73], [-4.583, 8.985, -14.594], [-0.574, 6.905, -14.792], [-1.887, 10.077, -14.697], [0.125, 4.074, -14.697], [2.112, 8.087, -14.748], [-3.923, 6.107, -14.321], [-3.966, 5.487, -11.407], [0.014, 6.693, -11.34], [-3.983, 10.559, -11.296], [-0.007, 9.599, -11.292], [-0.021, 1.418, -11.327], [-2.007, 6.101, -10.025], [-5.983, 5.871, -10.012], [1.999, 6.211, -9.899], [-2.003, 1.844, -9.858], [-1.991, 10.032, -9.847], [1.985, 4.014, -8.7], [-1.94, 3.999, -8.624], [-2.107, 8.01, -8.477], [-5.923, 4.002, -8.415], [2.0, 8.01, -8.298], [0.034, 4.003, -7.165], [-4.095, 8.005, -7.107], [-3.905, 4.006, -7.077], [-0.078, 8.002, -7.031], [-7.953, 4.004, -6.998], [0.004, 10.015, -5.65], [-4.002, 6.01, -5.671], [-4.009, 9.984, -5.648], [0.019, 2.034, -5.666], [-0.011, 5.977, -5.674], [2.001, 6.004, -4.245], [-2.001, 2.001, -4.245], [-2.001, 6.004, -4.245], [-2.001, 10.006, -4.245], [-6.004, 6.004, -4.245], [2.001, 8.005, -2.83], [-2.001, 4.002, -2.83], [-2.001, 8.005, -2.83], [-6.004, 4.002, -2.83], [-6.004, 8.005, -2.83], [-4.002, 8.005, -1.415], [0.0, 0.0, -1.415], [0.0, 4.002, -1.415], [0.0, 8.005, -1.415], [-4.002, 4.002, -1.415], [-4.002, 10.006, 0.0], [0.0, 2.001, 0.0], [0.0, 6.004, 0.0], [0.0, 10.006, 0.0], [-4.002, 6.004, 0.0], [-2.001, 6.004, 1.415], [-2.001, 10.006, 1.415], [-6.004, 6.004, 1.415], [2.001, 6.004, 1.415], [-2.001, 2.001, 1.415], [-2.001, 8.005, 2.83], [-6.004, 4.002, 2.83], [-6.004, 8.005, 2.83], [2.001, 8.005, 2.83], [-2.001, 4.002, 2.83], [0.0, 4.002, 4.245], [0.0, 8.005, 4.245], [-4.002, 4.002, 4.245], [-4.002, 8.005, 4.245], [4.002, 8.005, 4.245], [-0.036, 6.02, 5.666], [-0.008, 10.006, 5.67], [-3.977, 5.989, 5.675], [-3.979, 9.996, 5.648], [-0.011, 2.003, 5.648], [1.999, 6.048, 6.998], [-6.004, 5.923, 7.033], [-2.006, 2.098, 7.074], [-2.001, 9.916, 7.108], [-2.004, 6.03, 7.166], [-6.014, 7.994, 8.3], [2.004, 8.08, 8.401], [-6.008, 3.897, 8.484], [-2.004, 4.056, 8.632], [-2.017, 7.983, 8.69], [0.153, 3.974, 9.861], [3.972, 8.018, 9.847], [-4.212, 7.976, 9.899], [0.131, 8.033, 9.983], [-4.108, 4.012, 10.041], [0.601, 5.992, 11.297], [0.402, 1.986, 11.298], [-4.551, 10.019, 11.283], [-4.673, 6.023, 11.366], [-3.494, 2.01, 11.394], [-0.162, 9.849, 14.286], [1.812, 3.856, 14.757], [3.784, 7.868, 14.774], [-2.212, 5.862, 14.605], [0.478, 6.973, 14.667], [-1.478, 3.044, 14.676], [-3.511, 9.042, 14.78], [-5.521, 4.989, 14.807], [3.42, 8.047, 17.686], [-0.569, 10.048, 17.716], [1.427, 4.048, 17.676], [-2.562, 6.026, 17.611], [-1.282, 2.896, 17.609], [-5.268, 4.883, 17.66], [0.725, 6.9, 17.635], [-3.258, 8.877, 17.682], [0.344, 7.072, 20.745], [-3.698, 9.101, 20.893], [-1.651, 3.095, 20.797], [-5.673, 5.085, 21.023], [-0.323, 9.929, 20.639], [3.659, 7.916, 20.873], [-2.311, 5.907, 20.717], [1.654, 3.938, 20.9], [-2.74, 6.103, 23.933], [1.267, 4.086, 24.055], [-0.729, 10.121, 24.034], [3.276, 8.106, 23.988], [-3.428, 8.954, 23.998], [0.575, 6.94, 23.974], [-5.431, 4.957, 23.951], [-1.434, 2.951, 23.967]]}, "structure_relaxed_in_r2scan": {"lattice_angstrom": [[4.002, 8.005, 0.0], [-8.005, 4.002, 0.0], [-1.901, -0.929, 41.68]], "species": ["Sb", "Sb", "Sb", "Sb", "Sb", "Sb", "Sb", "Sb", "Te", "Te", "Te", "Te", "Te", "Be", "Be", "Be", "Be", "Be", "Te", "Te", "Te", "Te", "Te", "Be", "Be", "Be", "Be", "Be", "Te", "Te", "Te", "Te", "Te", "Be", "Be", "Be", "Be", "Be", "Te", "Te", "Te", "Te", "Te", "Be", "Be", "Be", "Be", "Be", "Te", "Te", "Te", "Te", "Te", "Be", "Be", "Be", "Be", "Be", "Te", "Te", "Te", "Te", "Te", "Be", "Be", "Be", "Be", "Be", "Te", "Te", "Te", "Te", "Te", "Be", "Be", "Be", "Be", "Be", "Te", "Te", "Te", "Te", "Te", "Be", "Be", "Be", "Be", "Be", "Te", "Te", "Te", "Te", "Te", "Sb", "Sb", "Sb", "Sb", "Sb", "Sb", "Sb", "Sb", "Sb", "Sb", "Sb", "Sb", "Sb", "Sb", "Sb", "Sb", "Sb", "Sb", "Sb", "Sb", "Sb", "Sb", "Sb", "Sb", "Sb", "Sb", "Sb", "Sb", "Sb", "Sb", "Sb", "Sb"], "cartesian_positions_angstrom": [[-6.6, 4.882, -14.753], [-2.577, 2.924, -14.773], [-4.577, 8.905, -14.686], [-0.575, 6.889, -14.872], [-1.899, 10.042, -14.722], [0.134, 4.053, -14.747], [2.098, 8.075, -14.792], [-3.919, 6.062, -14.403], [-3.976, 5.535, -11.414], [0.02, 6.663, -11.284], [-3.991, 10.6, -11.261], [-0.002, 9.562, -11.256], [-0.023, 1.448, -11.268], [-2.02, 6.094, -10.004], [-5.965, 5.888, -9.992], [2.002, 6.212, -9.862], [-2.0, 1.851, -9.826], [-2.005, 10.041, -9.841], [1.986, 4.02, -8.659], [-1.948, 4.002, -8.594], [-2.109, 8.017, -8.467], [-5.919, 4.004, -8.41], [1.996, 8.017, -8.281], [0.028, 4.004, -7.156], [-4.084, 8.009, -7.1], [-3.918, 4.008, -7.075], [-0.075, 8.008, -7.026], [-7.951, 4.007, -7.0], [0.001, 10.019, -5.642], [-4.001, 6.012, -5.666], [-4.008, 9.988, -5.642], [0.02, 2.035, -5.659], [-0.014, 5.98, -5.669], [2.001, 6.004, -4.245], [-2.001, 2.001, -4.245], [-2.001, 6.004, -4.245], [-2.001, 10.006, -4.245], [-6.004, 6.004, -4.245], [2.001, 8.005, -2.83], [-2.001, 4.002, -2.83], [-2.001, 8.005, -2.83], [-6.004, 4.002, -2.83], [-6.004, 8.005, -2.83], [-4.002, 8.005, -1.415], [0.0, 0.0, -1.415], [0.0, 4.002, -1.415], [0.0, 8.005, -1.415], [-4.002, 4.002, -1.415], [-4.002, 10.006, 0.0], [0.0, 2.001, 0.0], [0.0, 6.004, 0.0], [0.0, 10.006, 0.0], [-4.002, 6.004, 0.0], [-2.001, 6.004, 1.415], [-2.001, 10.006, 1.415], [-6.004, 6.004, 1.415], [2.001, 6.004, 1.415], [-2.001, 2.001, 1.415], [-2.001, 8.005, 2.83], [-6.004, 4.002, 2.83], [-6.004, 8.005, 2.83], [2.001, 8.005, 2.83], [-2.001, 4.002, 2.83], [0.0, 4.002, 4.245], [0.0, 8.005, 4.245], [-4.002, 4.002, 4.245], [-4.002, 8.005, 4.245], [4.002, 8.005, 4.245], [-0.031, 6.019, 5.661], [-0.006, 10.006, 5.666], [-3.975, 5.988, 5.669], [-3.979, 9.996, 5.644], [-0.012, 2.002, 5.642], [2.003, 6.049, 6.997], [-6.003, 5.922, 7.02], [-2.005, 2.085, 7.074], [-1.999, 9.918, 7.104], [-1.999, 6.022, 7.156], [-6.01, 7.987, 8.278], [2.014, 8.083, 8.398], [-6.001, 3.893, 8.464], [-1.993, 4.051, 8.603], [-2.01, 7.974, 8.662], [0.163, 3.979, 9.832], [3.984, 8.01, 9.824], [-4.204, 7.976, 9.859], [0.139, 8.026, 9.978], [-4.092, 3.987, 10.016], [0.625, 5.964, 11.263], [0.446, 1.983, 11.263], [-4.544, 10.012, 11.227], [-4.659, 6.014, 11.321], [-3.523, 2.001, 11.398], [-0.175, 9.882, 14.345], [1.793, 3.868, 14.758], [3.753, 7.878, 14.763], [-2.215, 5.886, 14.625], [0.464, 7.032, 14.732], [-1.501, 3.053, 14.712], [-3.542, 9.05, 14.84], [-5.541, 5.018, 14.827], [3.43, 8.051, 17.67], [-0.573, 10.064, 17.716], [1.432, 4.061, 17.682], [-2.545, 6.042, 17.601], [-1.293, 2.908, 17.628], [-5.266, 4.898, 17.682], [0.694, 6.918, 17.658], [-3.28, 8.908, 17.726], [0.343, 7.1, 20.782], [-3.706, 9.082, 20.916], [-1.624, 3.093, 20.8], [-5.679, 5.062, 21.024], [-0.336, 9.948, 20.653], [3.618, 7.907, 20.863], [-2.319, 5.921, 20.718], [1.641, 3.908, 20.876], [-2.724, 6.09, 23.92], [1.296, 4.078, 24.059], [-0.742, 10.118, 24.048], [3.291, 8.1, 24.01], [-3.455, 8.962, 24.035], [0.567, 6.937, 23.982], [-5.434, 4.951, 23.967], [-1.442, 2.96, 24.002]]}}, {"contact_face": "(11-20)", "contact_strains_percent": [6.5, 3.6], "area_angstrom2": 96.1, "formula": "Be48Sb39Te54", "electron_barrier_eV": 1.74, "hole_barrier_eV": 0.67, "interface_energy_J_per_m2": 0.65, "rough_electron_barriers_at_the_semiconductors_upper_and_lower_faces_from_the_field_in_its_middle_eV": [1.82, 1.66], "k_mesh": [4, 2, 1], "largest_force_eV_per_angstrom": 0.069, "relaxation_settled": true, "thickest_mixed_layer_angstrom": 0.0, "contact_atoms": 39, "contact_atoms_over_3.6_angstrom_from_the_semiconductors": 32, "structure_from_the_learned_potential": {"lattice_angstrom": [[8.005, 0.0, 0.0], [0.0, 12.007, 0.0], [3.086, -3.644, 39.464]], "species": ["Sb", "Sb", "Sb", "Sb", "Sb", "Sb", "Sb", "Sb", "Sb", "Sb", "Te", "Te", "Te", "Te", "Te", "Te", "Be", "Be", "Be", "Be", "Be", "Be", "Te", "Te", "Te", "Te", "Te", "Te", "Be", "Be", "Be", "Be", "Be", "Be", "Te", "Te", "Te", "Te", "Te", "Te", "Be", "Be", "Be", "Be", "Be", "Be", "Te", "Te", "Te", "Te", "Te", "Te", "Be", "Be", "Be", "Be", "Be", "Be", "Te", "Te", "Te", "Te", "Te", "Te", "Be", "Be", "Be", "Be", "Be", "Be", "Te", "Te", "Te", "Te", "Te", "Te", "Be", "Be", "Be", "Be", "Be", "Be", "Te", "Te", "Te", "Te", "Te", "Te", "Be", "Be", "Be", "Be", "Be", "Be", "Te", "Te", "Te", "Te", "Te", "Te", "Be", "Be", "Be", "Be", "Be", "Be", "Te", "Te", "Te", "Te", "Te", "Te", "Sb", "Sb", "Sb", "Sb", "Sb", "Sb", "Sb", "Sb", "Sb", "Sb", "Sb", "Sb", "Sb", "Sb", "Sb", "Sb", "Sb", "Sb", "Sb", "Sb", "Sb", "Sb", "Sb", "Sb", "Sb", "Sb", "Sb", "Sb", "Sb"], "cartesian_positions_angstrom": [[2.088, 6.694, -15.256], [2.805, 1.439, -15.703], [-0.454, 3.234, -15.502], [5.37, 5.094, -15.37], [-0.428, 7.963, -14.837], [5.175, 12.237, -14.646], [0.769, 10.506, -14.013], [3.665, 9.706, -13.964], [3.515, 4.024, -12.924], [0.566, 3.972, -12.8], [0.015, 1.601, -11.382], [3.948, 1.703, -11.371], [3.961, 6.35, -11.398], [8.078, 9.793, -11.203], [3.989, 10.177, -11.161], [0.022, 6.434, -11.43], [5.997, 1.991, -9.996], [1.998, 9.992, -9.802], [6.043, 10.004, -9.897], [5.997, 6.043, -10.006], [1.979, 1.92, -9.913], [1.991, 6.102, -9.939], [6.008, 4.016, -8.616], [1.987, 4.014, -8.598], [6.014, 0.015, -8.487], [6.003, 7.996, -8.477], [1.998, 12.001, -8.41], [2.02, 7.998, -8.402], [8.001, 4.009, -7.147], [3.999, 4.009, -7.162], [8.0, 7.992, -7.041], [4.016, 0.01, -7.044], [7.994, 0.012, -7.034], [4.023, 7.994, -7.027], [4.008, 2.029, -5.677], [4.009, 5.974, -5.667], [4.012, 10.008, -5.643], [-0.005, 2.029, -5.668], [-0.004, 5.979, -5.666], [-0.008, 10.004, -5.645], [6.004, 10.006, -4.245], [6.004, 2.001, -4.245], [6.004, 6.004, -4.245], [2.001, 10.006, -4.245], [2.001, 2.001, -4.245], [2.001, 6.004, -4.245], [6.004, 12.007, -2.83], [6.004, 4.002, -2.83], [6.004, 8.005, -2.83], [2.001, 12.007, -2.83], [2.001, 4.002, -2.83], [2.001, 8.005, -2.83], [0.0, 8.005, -1.415], [0.0, 0.0, -1.415], [0.0, 4.002, -1.415], [4.002, 8.005, -1.415], [4.002, 0.0, -1.415], [4.002, 4.002, -1.415], [0.0, 10.006, 0.0], [0.0, 2.001, 0.0], [0.0, 6.004, 0.0], [4.002, 10.006, 0.0], [4.002, 2.001, 0.0], [4.002, 6.004, 0.0], [2.001, 6.004, 1.415], [2.001, 10.006, 1.415], [2.001, 2.001, 1.415], [6.004, 6.004, 1.415], [6.004, 10.006, 1.415], [6.004, 2.001, 1.415], [2.001, 8.005, 2.83], [2.001, 12.007, 2.83], [2.001, 4.002, 2.83], [6.004, 8.005, 2.83], [6.004, 12.007, 2.83], [6.004, 4.002, 2.83], [4.002, 4.002, 4.245], [4.002, 8.005, 4.245], [4.002, 0.0, 4.245], [8.005, 4.002, 4.245], [8.005, 8.005, 4.245], [8.005, 0.0, 4.245], [4.006, 6.012, 5.646], [3.999, 10.006, 5.663], [4.01, 1.987, 5.656], [-0.006, 6.016, 5.651], [-0.002, 10.005, 5.671], [7.995, 1.988, 5.662], [2.003, 6.055, 7.051], [2.003, 1.973, 7.055], [5.998, 6.0, 7.073], [2.003, 10.001, 7.092], [5.994, 9.997, 7.092], [5.996, 1.99, 7.101], [2.011, 4.018, 8.381], [6.004, 4.005, 8.479], [5.985, 7.99, 8.498], [1.996, 11.99, 8.523], [2.013, 8.026, 8.54], [5.984, 11.985, 8.539], [3.973, 4.042, 9.838], [0.042, 4.007, 9.822], [7.957, 8.02, 9.931], [7.998, 11.988, 9.954], [4.045, 8.042, 10.002], [3.979, -0.009, 9.986], [0.228, 2.039, 11.255], [3.752, 2.085, 11.258], [0.272, 5.965, 11.243], [3.784, 5.968, 11.346], [7.744, 9.984, 11.398], [4.186, 10.026, 11.48], [6.0, 2.58, 12.862], [1.928, 9.114, 12.922], [6.061, 5.517, 12.937], [3.218, 1.112, 14.889], [7.284, 0.088, 15.068], [0.755, 2.644, 15.064], [1.774, 10.67, 15.38], [7.535, 7.82, 16.089], [5.1, 9.361, 16.233], [2.82, 5.858, 15.954], [5.044, 4.112, 15.937], [6.356, 11.628, 17.75], [1.123, 3.867, 17.659], [3.563, 7.62, 18.115], [6.674, 5.466, 17.862], [0.969, 9.078, 18.295], [4.122, 1.519, 17.612], [2.526, 11.937, 19.553], [5.316, 3.622, 20.079], [-0.17, 7.348, 20.434], [2.912, 5.225, 20.153], [5.465, 8.906, 20.985], [0.305, 1.652, 19.597], [6.95, 11.963, 22.116], [1.229, 3.443, 21.977], [3.804, 6.927, 22.314], [6.661, 4.854, 22.333], [1.561, 8.785, 22.25], [4.308, 1.286, 22.056]]}, "structure_relaxed_in_r2scan": {"lattice_angstrom": [[8.005, 0.0, 0.0], [0.0, 12.007, 0.0], [3.057, -3.674, 39.487]], "species": ["Sb", "Sb", "Sb", "Sb", "Sb", "Sb", "Sb", "Sb", "Sb", "Sb", "Te", "Te", "Te", "Te", "Te", "Te", "Be", "Be", "Be", "Be", "Be", "Be", "Te", "Te", "Te", "Te", "Te", "Te", "Be", "Be", "Be", "Be", "Be", "Be", "Te", "Te", "Te", "Te", "Te", "Te", "Be", "Be", "Be", "Be", "Be", "Be", "Te", "Te", "Te", "Te", "Te", "Te", "Be", "Be", "Be", "Be", "Be", "Be", "Te", "Te", "Te", "Te", "Te", "Te", "Be", "Be", "Be", "Be", "Be", "Be", "Te", "Te", "Te", "Te", "Te", "Te", "Be", "Be", "Be", "Be", "Be", "Be", "Te", "Te", "Te", "Te", "Te", "Te", "Be", "Be", "Be", "Be", "Be", "Be", "Te", "Te", "Te", "Te", "Te", "Te", "Be", "Be", "Be", "Be", "Be", "Be", "Te", "Te", "Te", "Te", "Te", "Te", "Sb", "Sb", "Sb", "Sb", "Sb", "Sb", "Sb", "Sb", "Sb", "Sb", "Sb", "Sb", "Sb", "Sb", "Sb", "Sb", "Sb", "Sb", "Sb", "Sb", "Sb", "Sb", "Sb", "Sb", "Sb", "Sb", "Sb", "Sb", "Sb"], "cartesian_positions_angstrom": [[2.096, 6.674, -15.292], [2.839, 1.532, -15.682], [-0.412, 3.271, -15.477], [5.439, 5.114, -15.371], [-0.343, 8.017, -14.861], [5.161, 12.244, -14.64], [0.903, 10.568, -14.128], [3.736, 9.703, -14.004], [3.475, 4.024, -12.934], [0.537, 3.939, -12.74], [-0.002, 1.55, -11.348], [3.921, 1.725, -11.35], [3.936, 6.331, -11.376], [8.071, 9.808, -11.248], [3.988, 10.208, -11.189], [-0.006, 6.409, -11.394], [5.98, 1.981, -9.97], [1.984, 9.991, -9.826], [6.05, 10.004, -9.911], [5.979, 6.021, -9.983], [1.955, 1.92, -9.885], [1.974, 6.078, -9.917], [5.999, 4.004, -8.588], [1.972, 4.005, -8.571], [6.002, 0.002, -8.483], [5.996, 7.998, -8.491], [1.993, 11.987, -8.412], [2.013, 8.005, -8.418], [7.993, 4.006, -7.129], [3.99, 4.002, -7.147], [7.994, 7.995, -7.055], [4.009, 0.002, -7.045], [7.988, 0.004, -7.038], [4.016, 7.996, -7.04], [4.005, 2.021, -5.674], [4.007, 5.98, -5.671], [4.011, 10.005, -5.647], [-0.007, 2.021, -5.668], [-0.006, 5.987, -5.668], [-0.01, 10.0, -5.65], [6.004, 10.006, -4.245], [6.004, 2.001, -4.245], [6.004, 6.004, -4.245], [2.001, 10.006, -4.245], [2.001, 2.001, -4.245], [2.001, 6.004, -4.245], [6.004, 12.007, -2.83], [6.004, 4.002, -2.83], [6.004, 8.005, -2.83], [2.001, 12.007, -2.83], [2.001, 4.002, -2.83], [2.001, 8.005, -2.83], [0.0, 8.005, -1.415], [0.0, 0.0, -1.415], [0.0, 4.002, -1.415], [4.002, 8.005, -1.415], [4.002, 0.0, -1.415], [4.002, 4.002, -1.415], [0.0, 10.006, 0.0], [0.0, 2.001, 0.0], [0.0, 6.004, 0.0], [4.002, 10.006, 0.0], [4.002, 2.001, 0.0], [4.002, 6.004, 0.0], [2.001, 6.004, 1.415], [2.001, 10.006, 1.415], [2.001, 2.001, 1.415], [6.004, 6.004, 1.415], [6.004, 10.006, 1.415], [6.004, 2.001, 1.415], [2.001, 8.005, 2.83], [2.001, 12.007, 2.83], [2.001, 4.002, 2.83], [6.004, 8.005, 2.83], [6.004, 12.007, 2.83], [6.004, 4.002, 2.83], [4.002, 4.002, 4.245], [4.002, 8.005, 4.245], [4.002, 0.0, 4.245], [8.005, 4.002, 4.245], [8.005, 8.005, 4.245], [8.005, 0.0, 4.245], [4.007, 6.014, 5.646], [4.001, 10.008, 5.667], [4.011, 1.987, 5.654], [0.0, 6.017, 5.65], [0.001, 10.008, 5.674], [8.0, 1.988, 5.66], [2.007, 6.051, 7.052], [2.007, 1.974, 7.056], [6.004, 6.006, 7.064], [2.007, 10.004, 7.097], [5.999, 10.001, 7.094], [6.002, 1.989, 7.09], [2.021, 4.016, 8.38], [6.013, 4.006, 8.458], [5.995, 7.996, 8.493], [2.001, 12.006, 8.528], [2.016, 8.019, 8.532], [5.99, 11.988, 8.538], [3.994, 4.048, 9.815], [0.043, 4.008, 9.796], [7.97, 8.017, 9.92], [7.999, 11.986, 9.95], [4.047, 8.043, 9.974], [3.99, 0.003, 9.979], [0.236, 2.05, 11.247], [3.78, 2.106, 11.26], [0.27, 5.953, 11.233], [3.803, 5.971, 11.319], [7.753, 9.986, 11.399], [4.193, 10.029, 11.458], [6.024, 2.594, 12.871], [1.944, 9.141, 12.917], [6.072, 5.554, 12.909], [3.184, 1.097, 14.919], [7.289, 0.077, 15.115], [0.738, 2.615, 15.087], [1.78, 10.645, 15.404], [7.507, 7.783, 16.092], [5.13, 9.32, 16.22], [2.774, 5.841, 15.981], [5.0, 4.139, 15.935], [6.309, 11.597, 17.781], [1.107, 3.87, 17.671], [3.519, 7.61, 18.1], [6.66, 5.469, 17.848], [0.952, 9.057, 18.28], [4.124, 1.534, 17.626], [2.492, 11.95, 19.485], [5.302, 3.653, 20.106], [-0.21, 7.342, 20.478], [2.944, 5.254, 20.173], [5.494, 8.985, 21.049], [0.304, 1.627, 19.557], [6.982, 11.967, 22.121], [1.22, 3.414, 22.016], [3.759, 7.027, 22.301], [6.678, 4.82, 22.385], [1.484, 8.805, 22.26], [4.288, 1.248, 22.051]]}}, {"contact_face": "(10-11)", "contact_strains_percent": [4.8, 1.1], "area_angstrom2": 112.1, "formula": "Be49Sb50Te49", "electron_barrier_eV": 2.31, "hole_barrier_eV": 0.1, "interface_energy_J_per_m2": 0.94, "rough_electron_barriers_at_the_semiconductors_upper_and_lower_faces_from_the_field_in_its_middle_eV": [2.21, 2.41], "k_mesh": [4, 2, 1], "largest_force_eV_per_angstrom": 0.073, "relaxation_settled": true, "thickest_mixed_layer_angstrom": 0.0, "contact_atoms": 50, "contact_atoms_over_3.6_angstrom_from_the_semiconductors": 38, "structure_from_the_learned_potential": {"lattice_angstrom": [[4.002, 8.005, 0.0], [-12.007, 4.002, 0.0], [5.094, 2.468, 35.028]], "species": ["Sb", "Sb", "Sb", "Sb", "Sb", "Sb", "Sb", "Sb", "Sb", "Sb", "Sb", "Sb", "Sb", "Be", "Be", "Be", "Te", "Te", "Te", "Te", "Te", "Te", "Te", "Be", "Be", "Be", "Be", "Be", "Be", "Be", "Te", "Te", "Te", "Te", "Te", "Te", "Te", "Be", "Be", "Be", "Be", "Be", "Be", "Be", "Te", "Te", "Te", "Te", "Te", "Te", "Te", "Be", "Be", "Be", "Be", "Be", "Be", "Be", "Te", "Te", "Te", "Te", "Te", "Te", "Te", "Be", "Be", "Be", "Be", "Be", "Be", "Be", "Te", "Te", "Te", "Te", "Te", "Te", "Te", "Be", "Be", "Be", "Be", "Be", "Be", "Be", "Te", "Te", "Te", "Te", "Te", "Te", "Te", "Be", "Be", "Be", "Be", "Be", "Be", "Be", "Te", "Te", "Te", "Te", "Te", "Te", "Te", "Be", "Be", "Be", "Be", "Sb", "Sb", "Sb", "Sb", "Sb", "Sb", "Sb", "Sb", "Sb", "Sb", "Sb", "Sb", "Sb", "Sb", "Sb", "Sb", "Sb", "Sb", "Sb", "Sb", "Sb", "Sb", "Sb", "Sb", "Sb", "Sb", "Sb", "Sb", "Sb", "Sb", "Sb", "Sb", "Sb", "Sb", "Sb", "Sb", "Sb"], "cartesian_positions_angstrom": [[-1.961, 7.383, -13.34], [1.039, 3.363, -12.924], [2.493, 7.457, -13.078], [-6.821, 7.52, -12.82], [-3.516, 3.188, -13.094], [-8.872, 3.378, -13.012], [-7.166, 10.207, -11.665], [-1.244, 2.023, -11.764], [-9.079, 6.319, -10.956], [-4.281, 6.95, -11.444], [0.128, 6.793, -11.429], [-4.318, 1.572, -10.854], [-3.935, 9.719, -10.864], [-5.979, 10.066, -9.442], [-2.22, 1.976, -9.468], [-2.108, 10.015, -9.271], [2.108, 4.208, -8.775], [-2.015, 4.134, -8.599], [-6.014, 4.187, -8.51], [-10.03, 4.167, -8.445], [-6.011, 7.925, -8.471], [2.014, 7.884, -8.44], [-2.023, 7.857, -8.363], [0.012, 3.936, -7.259], [-8.053, 7.993, -7.155], [-7.986, 4.043, -7.075], [-3.992, 4.016, -7.12], [-4.049, 8.002, -7.009], [0.032, 7.986, -7.02], [-12.019, 4.017, -7.033], [0.01, 2.031, -5.672], [0.022, 5.934, -5.68], [-8.019, 6.035, -5.648], [-8.008, 9.986, -5.661], [-3.998, 2.014, -5.652], [-4.006, 5.986, -5.622], [-4.008, 10.03, -5.643], [-6.004, 10.006, -4.245], [-10.006, 6.004, -4.245], [-6.004, 2.001, -4.245], [-6.004, 6.004, -4.245], [2.001, 6.004, -4.245], [-2.001, 2.001, -4.245], [-2.001, 6.004, -4.245], [-10.006, 4.002, -2.83], [-10.006, 8.005, -2.83], [-6.004, 4.002, -2.83], [-6.004, 8.005, -2.83], [2.001, 8.005, -2.83], [-2.001, 4.002, -2.83], [-2.001, 8.005, -2.83], [-4.002, 8.005, -1.415], [-8.005, 4.002, -1.415], [0.0, 8.005, -1.415], [-4.002, 4.002, -1.415], [-8.005, 8.005, -1.415], [4.002, 8.005, -1.415], [0.0, 4.002, -1.415], [-4.002, 10.006, 0.0], [-8.005, 6.004, 0.0], [-4.002, 2.001, 0.0], [-4.002, 6.004, 0.0], [-8.005, 10.006, 0.0], [0.0, 2.001, 0.0], [0.0, 6.004, 0.0], [-2.001, 6.004, 1.415], [-2.001, 10.006, 1.415], [2.001, 6.004, 1.415], [-2.001, 2.001, 1.415], [-6.004, 6.004, 1.415], [-6.004, 10.006, 1.415], [-10.006, 6.004, 1.415], [-2.001, 8.005, 2.83], [-6.004, 4.002, 2.83], [2.001, 8.005, 2.83], [-2.001, 4.002, 2.83], [-6.004, 8.005, 2.83], [-10.006, 4.002, 2.83], [-10.006, 8.005, 2.83], [0.0, 4.002, 4.245], [0.0, 8.005, 4.245], [-8.005, 8.005, 4.245], [4.002, 8.005, 4.245], [-4.002, 4.002, 4.245], [-4.002, 8.005, 4.245], [-8.005, 4.002, 4.245], [0.002, 5.989, 5.694], [-4.005, 2.005, 5.658], [-8.026, 9.995, 5.653], [-0.034, 2.032, 5.664], [-3.947, 5.991, 5.654], [-3.984, 10.001, 5.655], [-8.026, 6.004, 5.607], [-6.004, 5.862, 6.944], [-10.017, 6.151, 7.03], [-6.011, 9.991, 7.009], [-1.988, 9.995, 7.122], [-2.038, 2.1, 7.174], [2.004, 5.992, 7.156], [-1.964, 5.918, 7.231], [-6.013, 7.856, 8.313], [-10.015, 4.089, 8.354], [1.963, 8.028, 8.479], [-1.868, 8.025, 8.575], [-5.973, 4.007, 8.492], [-2.138, 3.989, 8.698], [1.94, 3.998, 8.626], [-3.995, 8.047, 9.578], [-8.024, 4.126, 9.759], [-7.94, 8.035, 9.773], [-0.034, 0.229, 9.741], [-7.424, 10.139, 10.923], [-4.572, 10.029, 10.884], [-8.009, 6.022, 11.312], [-0.46, 2.23, 11.23], [1.067, 6.492, 11.487], [-5.053, 2.296, 11.506], [-3.425, 6.446, 11.579], [-5.674, 5.11, 12.861], [-2.723, 1.095, 12.806], [-1.13, 5.262, 12.97], [-10.33, 5.297, 13.019], [-3.166, 9.101, 13.144], [-8.869, 9.41, 13.228], [-3.225, 3.614, 15.048], [3.452, 7.594, 15.071], [-7.813, 3.473, 14.977], [-1.099, 7.38, 15.011], [1.516, 3.361, 15.039], [-5.742, 7.36, 14.94], [-8.063, 6.345, 16.48], [-5.528, 2.495, 16.547], [-0.976, 2.579, 16.594], [-6.168, 10.348, 16.393], [-3.427, 6.237, 16.428], [1.187, 6.43, 16.598], [1.023, 8.638, 18.482], [-8.224, 8.586, 18.45], [-3.607, 8.722, 18.557], [-1.088, 4.825, 18.62], [-10.198, 4.487, 18.415], [-5.712, 4.677, 18.462], [-7.907, 3.349, 19.909], [-1.326, 7.648, 20.061], [3.386, 7.594, 19.921], [-5.922, 7.681, 20.09], [-3.486, 3.694, 20.08], [1.35, 3.59, 19.94]]}, "structure_relaxed_in_r2scan": {"lattice_angstrom": [[4.002, 8.005, 0.0], [-12.007, 4.002, 0.0], [5.105, 2.425, 35.067]], "species": ["Sb", "Sb", "Sb", "Sb", "Sb", "Sb", "Sb", "Sb", "Sb", "Sb", "Sb", "Sb", "Sb", "Be", "Be", "Be", "Te", "Te", "Te", "Te", "Te", "Te", "Te", "Be", "Be", "Be", "Be", "Be", "Be", "Be", "Te", "Te", "Te", "Te", "Te", "Te", "Te", "Be", "Be", "Be", "Be", "Be", "Be", "Be", "Te", "Te", "Te", "Te", "Te", "Te", "Te", "Be", "Be", "Be", "Be", "Be", "Be", "Be", "Te", "Te", "Te", "Te", "Te", "Te", "Te", "Be", "Be", "Be", "Be", "Be", "Be", "Be", "Te", "Te", "Te", "Te", "Te", "Te", "Te", "Be", "Be", "Be", "Be", "Be", "Be", "Be", "Te", "Te", "Te", "Te", "Te", "Te", "Te", "Be", "Be", "Be", "Be", "Be", "Be", "Be", "Te", "Te", "Te", "Te", "Te", "Te", "Te", "Be", "Be", "Be", "Be", "Sb", "Sb", "Sb", "Sb", "Sb", "Sb", "Sb", "Sb", "Sb", "Sb", "Sb", "Sb", "Sb", "Sb", "Sb", "Sb", "Sb", "Sb", "Sb", "Sb", "Sb", "Sb", "Sb", "Sb", "Sb", "Sb", "Sb", "Sb", "Sb", "Sb", "Sb", "Sb", "Sb", "Sb", "Sb", "Sb", "Sb"], "cartesian_positions_angstrom": [[-1.962, 7.366, -13.304], [1.084, 3.386, -12.886], [2.452, 7.413, -13.108], [-6.884, 7.51, -12.709], [-3.521, 3.212, -13.102], [-8.937, 3.402, -13.041], [-7.211, 10.246, -11.69], [-1.265, 2.025, -11.802], [-9.083, 6.278, -10.87], [-4.314, 7.0, -11.36], [0.131, 6.784, -11.39], [-4.285, 1.577, -10.873], [-3.918, 9.792, -10.912], [-5.926, 10.061, -9.469], [-2.216, 1.956, -9.459], [-2.1, 10.033, -9.274], [2.096, 4.204, -8.759], [-2.019, 4.107, -8.588], [-6.006, 4.192, -8.492], [-10.026, 4.146, -8.442], [-6.005, 7.952, -8.454], [2.018, 7.882, -8.432], [-2.026, 7.867, -8.39], [0.004, 3.938, -7.226], [-8.063, 7.995, -7.132], [-7.984, 4.037, -7.058], [-3.994, 4.003, -7.094], [-4.051, 8.007, -7.0], [0.03, 7.983, -7.014], [-12.023, 4.016, -7.015], [0.006, 2.026, -5.67], [0.022, 5.941, -5.688], [-8.016, 6.03, -5.652], [-8.006, 9.987, -5.667], [-4.001, 2.007, -5.653], [-4.0, 5.988, -5.633], [-4.004, 10.029, -5.645], [-6.004, 10.006, -4.245], [-10.006, 6.004, -4.245], [-6.004, 2.001, -4.245], [-6.004, 6.004, -4.245], [2.001, 6.004, -4.245], [-2.001, 2.001, -4.245], [-2.001, 6.004, -4.245], [-10.006, 4.002, -2.83], [-10.006, 8.005, -2.83], [-6.004, 4.002, -2.83], [-6.004, 8.005, -2.83], [2.001, 8.005, -2.83], [-2.001, 4.002, -2.83], [-2.001, 8.005, -2.83], [-4.002, 8.005, -1.415], [-8.005, 4.002, -1.415], [0.0, 8.005, -1.415], [-4.002, 4.002, -1.415], [-8.005, 8.005, -1.415], [4.002, 8.005, -1.415], [0.0, 4.002, -1.415], [-4.002, 10.006, 0.0], [-8.005, 6.004, 0.0], [-4.002, 2.001, 0.0], [-4.002, 6.004, 0.0], [-8.005, 10.006, 0.0], [0.0, 2.001, 0.0], [0.0, 6.004, 0.0], [-2.001, 6.004, 1.415], [-2.001, 10.006, 1.415], [2.001, 6.004, 1.415], [-2.001, 2.001, 1.415], [-6.004, 6.004, 1.415], [-6.004, 10.006, 1.415], [-10.006, 6.004, 1.415], [-2.001, 8.005, 2.83], [-6.004, 4.002, 2.83], [2.001, 8.005, 2.83], [-2.001, 4.002, 2.83], [-6.004, 8.005, 2.83], [-10.006, 4.002, 2.83], [-10.006, 8.005, 2.83], [0.0, 4.002, 4.245], [0.0, 8.005, 4.245], [-8.005, 8.005, 4.245], [4.002, 8.005, 4.245], [-4.002, 4.002, 4.245], [-4.002, 8.005, 4.245], [-8.005, 4.002, 4.245], [0.005, 5.99, 5.698], [-4.009, 2.003, 5.659], [-8.023, 9.996, 5.648], [-0.03, 2.034, 5.67], [-3.955, 5.988, 5.656], [-3.993, 10.0, 5.648], [-8.025, 6.001, 5.606], [-6.0, 5.883, 6.945], [-10.01, 6.139, 7.026], [-6.012, 10.0, 7.001], [-1.996, 9.982, 7.09], [-2.043, 2.069, 7.148], [2.017, 5.992, 7.132], [-1.962, 5.949, 7.197], [-6.03, 7.865, 8.297], [-9.998, 4.091, 8.341], [2.001, 8.011, 8.475], [-1.892, 8.037, 8.566], [-5.981, 3.985, 8.444], [-2.194, 3.995, 8.655], [1.939, 4.002, 8.604], [-4.033, 8.077, 9.556], [-8.023, 4.073, 9.762], [-7.943, 8.073, 9.763], [0.003, 0.235, 9.729], [-7.432, 10.155, 10.936], [-4.587, 9.998, 10.923], [-7.992, 6.008, 11.254], [-0.426, 2.256, 11.188], [1.012, 6.526, 11.468], [-5.006, 2.322, 11.494], [-3.399, 6.5, 11.63], [-5.68, 5.163, 12.859], [-2.691, 1.146, 12.772], [-1.156, 5.236, 12.974], [-10.278, 5.379, 12.974], [-3.109, 9.137, 13.157], [-8.932, 9.468, 13.211], [-3.152, 3.578, 15.073], [3.437, 7.611, 15.092], [-7.808, 3.444, 15.023], [-1.12, 7.351, 15.002], [1.559, 3.394, 15.071], [-5.738, 7.324, 14.959], [-8.074, 6.36, 16.534], [-5.536, 2.492, 16.563], [-0.965, 2.614, 16.671], [-6.224, 10.344, 16.43], [-3.457, 6.248, 16.454], [1.162, 6.422, 16.586], [1.054, 8.635, 18.483], [-8.215, 8.593, 18.505], [-3.557, 8.683, 18.528], [-1.102, 4.847, 18.686], [-10.205, 4.478, 18.415], [-5.699, 4.65, 18.477], [-7.958, 3.346, 19.893], [-1.318, 7.68, 20.075], [3.384, 7.563, 19.933], [-5.903, 7.715, 20.13], [-3.472, 3.692, 20.082], [1.306, 3.581, 19.97]]}}], "notes_on_the_results": {"notes": ["in cells 1, 2 and 3 the two interfaces together are rich in the semiconductor's anions, as the search could choose among a face's endings and add atoms; a real contact with fewer to draw on could have another barrier", "at hole barriers under 0.00 eV the Fermi level is inside r²SCAN's own valence band, whose holes may hold the barrier up", "the search could add or remove atoms at the chemical potentials given, as if from a reservoir, and the interface energy includes what that gained; had the two crystals been their only source, with pure elements left over, the same cells would give 0.88 J/m², or less if those elements reacted in turn"]}, "run_times": ["structure search with the learned potential PET-MAD, 4 runs (125 to 148 atoms): 566 to 872 s each on 16 vCPUs (AMD EPYC).", "r²SCAN relaxation in our DFT code, 4 runs (125 to 148 atoms): 109 to 385 s each on 16 vCPUs (AMD EPYC, Intel Xeon).", "r²SCAN single point in our DFT code (142 atoms): 899 s on 16 vCPUs (Intel Xeon).", "r²SCAN single point in our DFT code, 3 runs (125 to 148 atoms): 136 to 208 s each on 16 vCPUs (AMD EPYC)."]}